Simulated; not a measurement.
{"formula": "Ti4Nb2Ge3C3", "space_group": "C2/c", "property": "relaxed structure and formation energy", "method": {"name": "r²SCAN", "program": "dft", "known_error": "On alloys and other crystals with few anions or none in our tests, it missed measured formation enthalpies by 0.05 eV per atom and volumes by 1.5% on average. Its competing phases and elements may have used any of our builds. Put on one zero, their energies agreed within 0.13 meV per atom in nine of ten, but about one magnetic run in fifty ended in another state."}, "notes": ["A learned potential took the relaxation's first steps, and DFT finished it. No distortion of lower symmetry was looked for, except any that an order of spins or orbitals brings, so the crystal may be unstable against one.", "The hull is built from a list of measured and predicted phases of these elements, in the same method. Most of those were relaxed by a learned potential and then loosely by DFT, which in a few left the potential's cell as it was.", "In our tests the cohesive energies of 22 transition metals missed by 0.4 eV per atom on average, and a compound carries its elements' errors in proportion.", "The states at the Fermi level are averaged over about 0.1 eV.", "A label such as Ti1 counts that element's sites, in the structure's order.", "The formation energy is relative to ω-Ti (lower in r²SCAN than its usual form), bcc Nb, diamond Ge and graphite.", "Our list of phases has no other structure of this formula, so none was compared."], "structure": {"cell": {"a": 9.337, "b": 5.395, "c": 13.317, "beta": 103.48}, "sites": [["Ti", "8f", 0.1132, 0.082, 0.0899], ["Ti", "8f", 0.2194, 0.084, 0.4101], ["Nb", "8f", 0.053, 0.4159, 0.9068], ["Ge", "4e", 0, 0.9325, 0.25], ["Ge", "8f", 0.1747, 0.4085, 0.2499], ["C", "4c", 0.25, 0.25, 0], ["C", "8f", 0.0845, 0.2466, 0.5]], "relaxed_in": "r²SCAN", "before_relaxation": {"source": "a calculated one from the Open Quantum Materials Database", "space_group": "C2/c", "cell": {"a": 9.339, "b": 5.395, "c": 13.441, "beta": 103.36}, "sites": [["Ti", "8f", 0.1131, 0.0819, 0.0898], ["Ti", "8f", 0.2194, 0.0841, 0.4102], ["Nb", "8f", 0.053, 0.416, 0.9072], ["Ge", "4e", 0, 0.9312, 0.25], ["Ge", "8f", 0.1735, 0.4087, 0.2498], ["C", "4c", 0.25, 0.25, 0], ["C", "8f", 0.0845, 0.2465, 0.5]]}}, "values": {"formation_energy_eV_per_atom": -0.795, "energy_above_hull_meV_per_atom": 18, "cohesive_energy_eV_per_atom": 6.3, "band_gap_eV": 0.0, "states_at_fermi_level_per_eV_per_atom": 0.41, "unenhanced_sommerfeld_coefficient_mJ_per_K2_per_mol_of_atoms": 0.97, "density_g_per_cm3": 6.43, "volume_Å3_per_atom": 13.59, "magnetic_order": "none", "dimensions_of_bonding": 3, "is_polar": false, "nearest_neighbours_Å": {"Ti–C": 2.12, "Nb–C": 2.16, "Ti–Ge": 2.71}, "neighbours": {"Ti1 and Ti2": "3 C at 2.12 to 2.15 Å, 3 Ge at 2.71 to 2.72 Å, 5 Ti at 2.94 to 3.13 Å and 4 Nb at 2.98 to 3.13 Å", "Nb": "3 C (1 at 2.16 and 2 at 2.18 Å), 3 Ge (2 at 2.77 and 1 at 2.78 Å), 8 Ti (2 at 2.98, 4 at 3.11 and 2 at 3.13 Å) and 1 Nb at 3.02 Å", "Ge1 and Ge2": "4 Ti at 2.71 to 2.72 Å, 2 Nb at 2.77 to 2.78 Å and 4 Ge at 3.04 Å", "C1 and C2": "4 Ti at 2.12 to 2.15 Å and 2 Nb at 2.16 to 2.18 Å [CTi₄Nb₂ octahedron, angles 86 to 94°]"}, "lowest_mixture_of_other_formulas": [{"formula": "Ti3GeC2", "space_group": "P6_3/mmc", "share_of_atoms": 0.667, "formation_energy_eV_per_atom": -0.951, "structure_is_from": "the Materials Project"}, {"formula": "Nb5Ge3C", "space_group": "P6_3/mcm", "share_of_atoms": 0.25, "formation_energy_eV_per_atom": -0.606, "structure_is_from": "OQMD"}, {"formula": "NbGe2", "space_group": "P6_222", "share_of_atoms": 0.083, "formation_energy_eV_per_atom": -0.329, "structure_is_from": "the Materials Project"}], "energy_above_that_mixture_meV_per_atom": 18}, "notes_on_the_results": {"notes": ["Through its 3 C, each Ti shares edges with 2 Ti and 1 Nb, and corners with 5 Ti (Ti–C–Ti 93 to 180°) and 4 Nb. Through its 3 C, Nb shares edges with 2 Ti and 1 Nb, and corners with 8 Ti and 1 Nb (Nb–C–Nb 180°). That count leaves out Ge.", "No lower state came from starting with parallel or opposed spins."]}, "run_times": {"relaxation_and_ground_state": ["The learned potential PET-MAD, first guess at the structure, which DFT may not use (24 atoms): 10 s on 4 vCPUs (AMD EPYC).", "r²SCAN single point, 12 runs: from 10 s (24 atoms, 120 k-points, light settings) to 45 s (24 atoms, 120 k-points, spin-polarised, light settings) on 16 vCPUs, summing to 4.6 min.", "r²SCAN relaxation, 2 runs (24 atoms, 5 steps): 23 s (144 k-points) and 37 s (300 k-points) on 16 vCPUs (AMD EPYC).", "r²SCAN single point with band energies (24 atoms, 144 k-points, bands at 219 k-points): 44 s on 16 vCPUs (AMD EPYC).", "Together these used 1.7 vCPU-hours."]}}